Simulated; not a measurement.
{"formula": "C13H16Cl2N4O4S", "space_group": "P-1", "property": "Bader charges", "method": {"name": "r²SCAN+rVV10, with Bader's analysis of the density", "program": "our DFT code", "known_error": "In our tests on over 100 crystals, our DFT code's and VASP's mean charges of an element differed by 0.01 e in the median, and by about 0.3 e at most, in perchlorates, where our DFT code's match a calculation with all the electrons."}, "notes": ["Sites are numbered by element in the order of the structure's list, and are given only where an element's atoms differ by 0.05 e or more.", "A Bader charge is not an oxidation state: in a salt it's usually smaller, and in an alloy it also counts how the atoms share the space.", "Our own script averages the atoms' charges, and gives any maximum of the density on a bond between two like atoms of a non-metal or metalloid to those atoms.", "The remaining notes are on the crystal's structure and ground state.", "In a crystal of molecules, the gap in r²SCAN+rVV10 was typically 35 to 45% narrower than by G₀W₀ in our tests."], "values": {"mean_charges_e": {"C": 0.45, "H": 0.09, "O": -1.29, "N": -1.35, "S": 3.65, "Cl": -0.23}, "charges_of_unlike_sites_e": {"C1": 0.33, "C2": -0.03, "C3": 0.06, "C4": 0.05, "C5": 0.41, "C6": 0.35, "C7": 1.74, "C8": 0.73, "C9": 0.06, "C10": 0.01, "C11": 0.05, "C12": 0.38, "C13": 1.7, "H1": 0.05, "H2": 0.06, "H3": 0.06, "H4": 0.05, "H5": 0.5, "H6": 0.08, "H7": 0.04, "H8": 0.07, "H9": 0.05, "H10": 0.05, "H11": 0.12, "H12": 0.08, "H13": 0.12, "H14": 0.05, "H15": 0.09, "H16": 0.04, "O1": -1.39, "O2": -1.39, "O3": -1.22, "O4": -1.16, "N1": -1.27, "N2": -1.27, "N3": -1.57, "N4": -1.28}, "mean_basin_volumes_Å3": {"C": 8.4, "H": 6.2, "O": 16.2, "N": 12.5, "S": 4.3, "Cl": 30.7}}, "structure": {"cell": {"a": 6.377, "b": 9.701, "c": 13.395, "alpha": 79.4, "beta": 89.18, "gamma": 80.62}, "sites": [["C", "2i", 0.0364, 0.2245, 0.4168], ["C", "2i", 0.2291, 0.0449, 0.1004], ["C", "2i", 0.2644, 0.3938, 0.7881], ["C", "2i", 0.2708, 0.2481, 0.8128], ["C", "2i", 0.3562, 0.6739, 0.0271], ["C", "2i", 0.3871, 0.223, 0.5015], ["C", "2i", 0.3746, 0.1513, 0.3398], ["C", "2i", 0.3771, 0.0948, 0.1697], ["C", "2i", 0.4206, 0.4533, 0.7298], ["C", "2i", 0.4031, 0.7866, 0.2805], ["C", "2i", 0.4151, 0.6398, 0.3031], ["C", "2i", 0.4367, 0.1579, 0.778], ["C", "2i", 0.4433, 0.2335, 0.1085], ["H", "2i", 0.0333, 0.7088, 0.6534], ["H", "2i", 0.0159, 0.7229, 0.5202], ["H", "2i", 0.0218, 0.8771, 0.5716], ["H", "2i", 0.1024, 0.1327, 0.0718], ["H", "2i", 0.1069, 0.1575, 0.2528], ["H", "2i", 0.1486, 0.2037, 0.8587], ["H", "2i", 0.1555, 0.9586, 0.1424], ["H", "2i", 0.2449, 0.643, 0.9777], ["H", "2i", 0.2763, 0.2719, 0.5521], ["H", "2i", 0.2755, 0.7116, 0.0913], ["H", "2i", 0.273, 0.8546, 0.3088], ["H", "2i", 0.3184, 0.0097, 0.0373], ["H", "2i", 0.4175, 0.5671, 0.7135], ["H", "2i", 0.4671, 0.1207, 0.5425], ["H", "2i", 0.4808, 0.5844, 0.0533], ["H", "2i", 0.5059, 0.2908, 0.477], ["O", "2i", 0.1165, 0.0653, 0.68], ["O", "2i", 0.1779, 0.8355, 0.7953], ["O", "2i", 0.3883, 0.3491, 0.1302], ["O", "2i", 0.4443, 0.7929, 0.9717], ["N", "2i", 0.2673, 0.2046, 0.4144], ["N", "2i", 0.2666, 0.1256, 0.2605], ["N", "2i", 0.4147, 0.88, 0.649], ["N", "2i", 0.4285, 1.0094, 0.8034], ["S", "2i", 0.2672, 0.9465, 0.7293], ["Cl", "2i", 0.0575, 0.5024, 0.8343], ["Cl", "2i", 0.2181, 0.5701, 0.3774]], "relaxed_in": "r²SCAN+rVV10", "starting_structure": "a measured one from the Crystallography Open Database"}, "ground_state": {"method": "r²SCAN+rVV10", "program": "our DFT code", "energy_above_hull_meV_per_atom": 304, "magnetic_order": "none"}, "notes_on_the_results": {"notes": ["The basins leave out 3% of the cell, where the density is under 0.001 electrons per bohr³.", "The remaining notes are on the crystal's structure and ground state.", "Its volume ends 6% smaller than in the measured structure from which it began. The calculation leaves out thermal and zero-point expansion."]}, "run_times": {"this_property": ["Our DFT code, r²SCAN+rVV10 single point with Bader charges (80 atoms, 64 k-points): 80 s on 16 vCPUs (Intel Xeon)."]}}